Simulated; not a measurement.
{"series": "Core levels after adsorption of the chlorosilanes on bare monoclinic ZrO₂(-111)", "what_changes": "the number of Cl", "about": "These values are gathered from the members' own records, and the series may have further members that aren't given here. A pair of members is compared in the methods that have both. The methods disagree on it if two put it in opposite orders, each by more than any stated margin, and it's otherwise too close to tell if one is within that margin. Signs are counted likewise. A percentage is null where the mean size is within the margin. Agreement between methods doesn't show that they're right.", "quantities": [{"quantity": "Si 2p3/2 binding energy from the clean face's vacuum level, in eV", "methods_and_checks": ["Plane-wave PAW DFT in VASP 6.6.1, as the difference of total energies with and without a core hole, corrected on a surface for the hole's periodic images. Each functional takes the same structure, which r²SCAN+rVV10 in our DFT code relaxed, mostly from a learned potential's proposal. Each element's binding energies are tied to one measured line, so the functionals' agreement on their size shows little, and it's their changes between members that test them. The runs have a frozen core, and on our test molecules r²SCAN's 2p shifts of Al, Si, P and S were on average 6 to 7% larger than all-electron PySCF's, by up to 0.6 eV, and some metals' were off by as large a share or more. A small shift whose initial- and final-state parts nearly cancel can be off by a larger one. A member with unlike atoms of an element gives the sort that its note names. Unless the quantity names an element, that atom can be of another element from one member to the next, as the one that binds comes first. Outside metals each face has its own zero, its vacuum level, so a change of binding energy between faces includes that of their potentials, and spectra wouldn't show it as it stands. Members can differ in their site and coverage, and their own records have the known errors."], "members": [{"member": "SiH4", "note": "2p3/2 of Si in SiH4, bonded to 4 H, and to O of the surface; its sort is unchecked against measurements", "r²SCAN": 105.56, "HSE06": 105.64, "PBEsol": 105.49}, {"member": "SiH2Cl2", "note": "2p3/2 of Si in SiH2Cl2, bonded to 2 H and 2 Cl, and to O of the surface; its sort is unchecked against measurements", "r²SCAN": 106.94, "HSE06": 107.04, "PBEsol": 106.79}, {"member": "SiHCl3", "note": "2p3/2 of Si in SiHCl3, bonded to H and 3 Cl, and to O of the surface; its sort is unchecked against measurements", "r²SCAN": 108.03, "HSE06": 108.18, "PBEsol": 107.81}, {"member": "SiCl4", "note": "2p3/2 of Si in SiCl4, bonded to 4 Cl, and to O of the surface; its sort is unchecked against measurements", "r²SCAN": 108.15, "HSE06": 108.28, "PBEsol": 107.91}], "agreement": {"margin": 0.1, "all methods": {"on_each_member's_sign": {"agree": 4, "disagree": 0}, "on_each_pair's_order": {"agree": 5, "disagree": 0, "too_close_to_tell": 1}}, "HSE06 against r²SCAN": {"on_each_member's_sign": {"agree": 4, "disagree": 0}, "on_each_pair's_order": {"agree": 5, "disagree": 0, "too_close_to_tell": 1}, "mean_difference": 0.115, "mean_absolute_difference_as_percent_of_the_mean_size": 0.1, "mean_absolute_difference_in_changes_between_members_as_percent_of_their_mean_size": 2.7}, "PBEsol against r²SCAN": {"on_each_member's_sign": {"agree": 4, "disagree": 0}, "on_each_pair's_order": {"agree": 5, "disagree": 0, "too_close_to_tell": 1}, "mean_difference": -0.17, "mean_absolute_difference_as_percent_of_the_mean_size": 0.2, "mean_absolute_difference_in_changes_between_members_as_percent_of_their_mean_size": 6.5}}}, {"quantity": "shift of the named atom's line from the free molecule's, in eV", "methods_and_checks": ["Plane-wave PAW DFT in VASP 6.6.1, as the difference of total energies with and without a core hole, corrected on a surface for the hole's periodic images. Each functional takes the same structure, which r²SCAN+rVV10 in our DFT code relaxed, mostly from a learned potential's proposal. Each element's binding energies are tied to one measured line, so the functionals' agreement on their size shows little, and it's their changes between members that test them. The runs have a frozen core, and on our test molecules r²SCAN's 2p shifts of Al, Si, P and S were on average 6 to 7% larger than all-electron PySCF's, by up to 0.6 eV, and some metals' were off by as large a share or more. A small shift whose initial- and final-state parts nearly cancel can be off by a larger one. A member with unlike atoms of an element gives the sort that its note names. Unless the quantity names an element, that atom can be of another element from one member to the next, as the one that binds comes first. Outside metals each face has its own zero, its vacuum level, so a change of binding energy between faces includes that of their potentials, and spectra wouldn't show it as it stands. Members can differ in their site and coverage, and their own records have the known errors."], "members": [{"member": "SiH4", "note": "2p3/2 of Si in SiH4, bonded to 4 H, and to O of the surface; counted from free SiH4's Si bonded to 4 H; its sort is unchecked against measurements", "r²SCAN": -1.54, "HSE06": -1.46, "PBEsol": -1.61}, {"member": "SiH2Cl2", "note": "2p3/2 of Si in SiH2Cl2, bonded to 2 H and 2 Cl, and to O of the surface; counted from free SiH2Cl2's Si bonded to 2 H and 2 Cl; its sort is unchecked against measurements", "r²SCAN": -1.91, "HSE06": -1.84, "PBEsol": -1.95}, {"member": "SiHCl3", "note": "2p3/2 of Si in SiHCl3, bonded to H and 3 Cl, and to O of the surface; counted from free SiHCl3's Si bonded to H and 3 Cl; its sort is unchecked against measurements", "r²SCAN": -1.52, "HSE06": -1.43, "PBEsol": -1.57}, {"member": "SiCl4", "note": "2p3/2 of Si in SiCl4, bonded to 4 Cl, and to O of the surface; counted from free SiCl4's Si bonded to 4 Cl; its sort is unchecked against measurements", "r²SCAN": -2.05, "HSE06": -2.0, "PBEsol": -2.07}], "agreement": {"margin": 0.1, "all methods": {"on_each_member's_sign": {"agree": 4, "disagree": 0}, "on_each_pair's_order": {"agree": 5, "disagree": 0, "too_close_to_tell": 1}}, "HSE06 against r²SCAN": {"on_each_member's_sign": {"agree": 4, "disagree": 0}, "on_each_pair's_order": {"agree": 5, "disagree": 0, "too_close_to_tell": 1}, "mean_difference": 0.0725, "mean_absolute_difference_as_percent_of_the_mean_size": 4.1, "mean_absolute_difference_in_changes_between_members_as_percent_of_their_mean_size": 6.6}, "PBEsol against r²SCAN": {"on_each_member's_sign": {"agree": 4, "disagree": 0}, "on_each_pair's_order": {"agree": 5, "disagree": 0, "too_close_to_tell": 1}, "mean_difference": -0.045, "mean_absolute_difference_as_percent_of_the_mean_size": 2.6, "mean_absolute_difference_in_changes_between_members_as_percent_of_their_mean_size": 8.2}}}, {"quantity": "shift from the substrate's own line, of a surface atom that the species has changed, in eV", "methods_and_checks": ["Plane-wave PAW DFT in VASP 6.6.1, as the difference of total energies with and without a core hole, corrected on a surface for the hole's periodic images. Each functional takes the same structure, which r²SCAN+rVV10 in our DFT code relaxed, mostly from a learned potential's proposal. Each element's binding energies are tied to one measured line, so the functionals' agreement on their size shows little, and it's their changes between members that test them. The runs have a frozen core, and on our test molecules r²SCAN's 2p shifts of Al, Si, P and S were on average 6 to 7% larger than all-electron PySCF's, by up to 0.6 eV, and some metals' were off by as large a share or more. A small shift whose initial- and final-state parts nearly cancel can be off by a larger one. A member with unlike atoms of an element gives the sort that its note names. Unless the quantity names an element, that atom can be of another element from one member to the next, as the one that binds comes first. Outside metals each face has its own zero, its vacuum level, so a change of binding energy between faces includes that of their potentials, and spectra wouldn't show it as it stands. Members can differ in their site and coverage, and their own records have the known errors."], "members": [{"member": "SiH4", "note": "1s of surface O bonded to 2 Zr, and to Si of the species; its sort is unchecked against measurements", "r²SCAN": -0.05, "HSE06": -0.09, "PBEsol": -0.07}, {"member": "SiH2Cl2", "note": "3d5/2 of surface Zr bonded to 6 O, and to Cl of the species; its sort is unchecked against measurements", "r²SCAN": 0.1, "HSE06": 0.12, "PBEsol": 0.08}, {"member": "SiHCl3", "note": "3d5/2 of surface Zr bonded to 6 O, and to Cl of the species; its sort is unchecked against measurements", "r²SCAN": 0.11, "HSE06": 0.12, "PBEsol": 0.08}, {"member": "SiCl4", "note": "3d5/2 of surface Zr bonded to 6 O, and to Cl of the species; its sort is unchecked against measurements", "r²SCAN": 0.11, "HSE06": 0.13, "PBEsol": 0.07}], "agreement": {"margin": 0.1, "all methods": {"on_each_member's_sign": {"agree": 0, "disagree": 0, "too_close_to_tell": 4}, "on_each_pair's_order": {"agree": 3, "disagree": 0, "too_close_to_tell": 3}}, "HSE06 against r²SCAN": {"on_each_member's_sign": {"agree": 2, "disagree": 0, "too_close_to_tell": 2}, "on_each_pair's_order": {"agree": 3, "disagree": 0, "too_close_to_tell": 3}, "mean_difference": 0.0025, "mean_absolute_difference_as_percent_of_the_mean_size": null, "mean_absolute_difference_in_changes_between_members_as_percent_of_their_mean_size": null}, "PBEsol against r²SCAN": {"on_each_member's_sign": {"agree": 0, "disagree": 0, "too_close_to_tell": 4}, "on_each_pair's_order": {"agree": 3, "disagree": 0, "too_close_to_tell": 3}, "mean_difference": -0.0275, "mean_absolute_difference_as_percent_of_the_mean_size": null, "mean_absolute_difference_in_changes_between_members_as_percent_of_their_mean_size": null}}}, {"quantity": "Cl 2p3/2 binding energy from the clean face's vacuum level, in eV", "methods_and_checks": ["Plane-wave PAW DFT in VASP 6.6.1, as the difference of total energies with and without a core hole, corrected on a surface for the hole's periodic images. Each functional takes the same structure, which r²SCAN+rVV10 in our DFT code relaxed, mostly from a learned potential's proposal. Each element's binding energies are tied to one measured line, so the functionals' agreement on their size shows little, and it's their changes between members that test them. The runs have a frozen core, and on our test molecules r²SCAN's 2p shifts of Al, Si, P and S were on average 6 to 7% larger than all-electron PySCF's, by up to 0.6 eV, and some metals' were off by as large a share or more. A small shift whose initial- and final-state parts nearly cancel can be off by a larger one. A member with unlike atoms of an element gives the sort that its note names. Unless the quantity names an element, that atom can be of another element from one member to the next, as the one that binds comes first. Outside metals each face has its own zero, its vacuum level, so a change of binding energy between faces includes that of their potentials, and spectra wouldn't show it as it stands. Members can differ in their site and coverage, and their own records have the known errors."], "members": [{"member": "SiH2Cl2", "note": "2p3/2 of Cl in SiH2Cl2, bonded to Si, and to Zr of the surface; its sort is unchecked against measurements", "r²SCAN": 204.43, "HSE06": 204.44, "PBEsol": 204.42}, {"member": "SiHCl3", "note": "2p3/2 of Cl in SiHCl3, bonded to Si, and to Zr of the surface; the mean of 1 at 204.51 and 1 at 204.97 in r²SCAN; its sort is unchecked against measurements", "r²SCAN": 204.74, "HSE06": 204.77, "PBEsol": 204.73}, {"member": "SiCl4", "note": "2p3/2 of Cl in SiCl4, bonded to Si, and to Zr of the surface; its sort is unchecked against measurements", "r²SCAN": 204.28, "HSE06": 204.28, "PBEsol": 204.27}], "agreement": {"margin": 0.1, "all methods": {"on_each_member's_sign": {"agree": 3, "disagree": 0}, "on_each_pair's_order": {"agree": 3, "disagree": 0}}, "HSE06 against r²SCAN": {"on_each_member's_sign": {"agree": 3, "disagree": 0}, "on_each_pair's_order": {"agree": 3, "disagree": 0}, "mean_difference": 0.0133, "mean_absolute_difference_as_percent_of_the_mean_size": 0.0, "mean_absolute_difference_in_changes_between_members_as_percent_of_their_mean_size": 6.5}, "PBEsol against r²SCAN": {"on_each_member's_sign": {"agree": 3, "disagree": 0}, "on_each_pair's_order": {"agree": 3, "disagree": 0}, "mean_difference": -0.01, "mean_absolute_difference_as_percent_of_the_mean_size": 0.0, "mean_absolute_difference_in_changes_between_members_as_percent_of_their_mean_size": 0.0}}}]}